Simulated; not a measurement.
{"formula": "RbLiDy2O4", "space_group": "Cmcm", "property": "band gap", "method": {"name": "HSE06, without phonons or spin–orbit coupling", "program": "our DFT code", "known_error": "In our tests on crystals other than halides to which it gave 4 to 6 eV, HSE06 missed 14 measured band gaps by 0.4 eV on average, nearly always too narrow, and 28 edges of absorption by as much, either way."}, "notes": ["HSE06's band edges were sought on its k-mesh, at points where the ground state's bands lie at or near their edges, and where its own levels pointed to a narrower gap. So a place that symmetry doesn't fix is usually taken from those bands, and is only rough.", "Real 4f levels can lie within the gap, and absorb light below it.", "Coordinates of k are in the reciprocal axes of the conventional cell.", "The remaining notes are on the crystal's structure and ground state.", "Dy is calculated as trivalent, with its 4f electrons held in the core, so their moment and levels are left out. Its PAW file is pslibrary's, regenerated with an added f projector that was set by agreement with VASP."], "structure": {"cell": {"a": 3.45, "b": 11.622, "c": 11.594}, "sites": [["Rb", "4c", 0, 0.0997, 0.25], ["Li", "4c", 0, 0.8186, 0.25], ["Dy", "8f", 0, 0.3655, 0.0584], ["O", "4a", 0, 0, 0], ["O", "4c", 0, 0.3981, 0.25], ["O", "8f", 0, 0.2503, 0.5997]], "relaxed_in": "r²SCAN", "starting_structure": "a calculated one from the Alexandria database"}, "values": {"band_gap_eV": 5.08, "gap_type": "indirect, but nearly direct", "valence_top_at": "near k = (0, 1, 0.22)", "conduction_bottom_at": "zone-boundary point k = (0, 1, 0)", "least_direct_gap_eV": 5.11, "least_direct_gap_at": "zone-boundary point k = (0, 1, 0)"}, "ground_state": {"method": "r²SCAN", "program": "our DFT code", "energy_above_hull_meV_per_atom": 0, "band_gap_eV": 4.09, "magnetic_order_without_4f_moments": "none"}, "notes_on_the_results": {"notes": ["At their nearest, the two edges' k-points lie 0.12 Å⁻¹ apart."]}, "run_times": {"this_property": ["Our DFT code, HSE06 single point with band energies (16 atoms, 24 k-points, bands at 4 k-points): 42 s on 16 vCPUs (AMD EPYC)."]}}